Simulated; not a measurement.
{"formula": "Ta2PtSe4S2", "space_group": "C2/m", "property": "plasma frequency and Fermi velocity", "method": {"name": "r²SCAN+rVV10", "program": "The DFT code and BoltzTraP2 26.3.1", "known_error": "In our tests on 28 metals, its plasma frequencies missed the measured ones by 13% in the median and were mostly too high, most of all in the magnets Fe and FeSn, at 1.7 and 2.6 times the measured."}, "notes": ["BoltzTraP2 interpolated the bands from 760 irreducible k-points. The sums over the Fermi surface are at 300 K, without spin–orbit coupling. The plasma frequency is Drude's, unscreened. All electrons are taken to have one mean free path λ, which isn't calculated. Correlations that make electrons heavier are left out."], "caution": "Some of these results are doubtful; see the notes after them.", "structure": {"cell": {"a": 12.546, "b": 3.358, "c": 10.329, "beta": 117.07}, "sites": [["Pt", "2a", 0, 0, 0], ["Ta", "4i", 0.3157, 0, 0.7015], ["Se", "4i", 0.0085, 0, 0.2424], ["Se", "4i", 0.2191, 0, 0.1284], ["S", "4i", 0.3314, 0, 0.4589]], "relaxed_in": "r²SCAN+rVV10", "starting_structure": "a calculated one from the Open Quantum Materials Database"}, "values": {"plasma_frequency_eV": 2.09, "rms_fermi_velocity_1e5_m_per_s": 4.94, "resistivity_times_mean_free_path_1e-16_ohm_m2": 59.0, "lowest_plasma_frequency_eV": 0.26, "highest_plasma_frequency_eV": 3.49, "resistivity_times_mean_free_path_along_best_axis_1e-16_ohm_m2": 21.8, "resistivity_times_mean_free_path_along_worst_axis_1e-16_ohm_m2": null}, "ground_state": {"method": "r²SCAN+rVV10", "program": "dft", "energy_above_hull_meV_per_atom": 14, "magnetic_order": "none"}, "notes_on_the_results": {"notes": ["The plasma frequency is 3.49 eV along b, 0.92 at 10° from the normal to the ab plane and 0.26 at 10° from a, with a root mean square of 2.09. On their own k-mesh, these sums have 0.15 states per eV and atom at the Fermi level.", "The resistivity times λ is 21.8 × 10⁻¹⁶ Ω m² along b, 218 at 10° from the normal to the ab plane and 2300 at 10° from a, with a harmonic mean of 59.0. A product of over 999 isn't given as a value, since it is only rough, and the k-mesh's noise can make it far too low.", "Its free electrons move almost only along one direction. Such a metal often opens a gap by a Peierls distortion, which needs a larger cell or less symmetry than the relaxation allows."]}, "run_times": {"this_property": ["r²SCAN+rVV10 single point with band energies, 5 runs (9 atoms, 240 k-points): from 10 s (bands at 111 k-points) to 22 s (bands at 760 k-points) on 16 vCPUs (AMD EPYC), summing to 78 s.", "BoltzTraP2, band interpolation and Boltzmann transport, 3 runs (9 atoms, 4 bands): from 2 s (111 irreducible k-points) to 3 s (760 irreducible k-points) on 4 vCPUs (AMD EPYC), summing to 7 s.", "Together these used 21 vCPU-minutes."]}}